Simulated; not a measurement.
{"formula": "C24H36N10Ni", "space_group": "P-1", "property": "band gap", "method": {"name": "HSE06, without phonons or spin–orbit coupling, but for the values that name the coupling", "program": "dft", "known_error": ""}, "notes": ["Coordinates of k are in the reciprocal axes of the conventional cell."], "values": {"band_gap_eV": 3.7, "gap_type": "indirect", "valence_top_at": "zone-boundary point k = (0, 0, 0.5)", "conduction_bottom_at": "zone-boundary point k = (0.5, 0.5, 0.5)", "least_direct_gap_eV": 3.77, "least_direct_gap_at": "zone-boundary point k = (0.5, 0, 0.5)", "band_gap_with_spin_orbit_eV": 3.68}, "structure": {"cell": {"a": 5.968, "b": 9.6, "c": 11.131, "alpha": 81.21, "beta": 78.6, "gamma": 76.17}, "sites": [["Ni", "1a", 0, 0, 0], ["C", "2i", 0.0262, 0.3323, 0.6525], ["C", "2i", 0.0402, 0.7808, 0.2656], ["C", "2i", 0.0863, 0.1448, 0.3533], ["C", "2i", 0.1104, 0.0821, 0.7421], ["C", "2i", 0.1636, 0.8323, 0.8039], ["C", "2i", 0.243, 0.3136, 0.5754], ["C", "2i", 0.25, 0.6522, 0.6594], ["C", "2i", 0.2692, 0.4269, 0.0861], ["C", "2i", 0.2918, 0.284, 0.919], ["C", "2i", 0.3261, 0.064, 0.6611], ["C", "2i", 0.3917, 0.1776, 0.58], ["C", "2i", 0.3996, 0.7786, 0.9539], ["N", "2i", 0.0566, 0.9694, 0.8307], ["N", "2i", 0.119, 0.7883, 0.7019], ["N", "2i", 0.3036, 0.8974, 0.0073], ["N", "2i", 0.3075, 0.7359, 0.8669], ["N", "2i", 0.407, 0.3146, 0.0116], ["H", "2i", 0.0383, 0.1146, 0.4523], ["H", "2i", 0.093, 0.5627, 0.3501], ["H", "2i", 0.1098, 0.3947, 0.1381], ["H", "2i", 0.1795, 0.3841, 0.8865], ["H", "2i", 0.2014, 0.2212, 0.342], ["H", "2i", 0.1808, 0.0495, 0.3091], ["H", "2i", 0.2066, 0.7626, 0.2043], ["H", "2i", 0.1856, 0.5599, 0.7128], ["H", "2i", 0.2946, 0.4032, 0.5133], ["H", "2i", 0.2332, 0.6541, 0.5632], ["H", "2i", 0.1824, 0.2043, 0.9553], ["H", "2i", 0.2198, 0.5258, 0.0254], ["H", "2i", 0.3726, 0.4463, 0.1494], ["H", "2i", 0.3915, 0.919, 0.0688], ["H", "2i", 0.4165, 0.2443, 0.8393], ["H", "2i", 0.4335, 0.6372, 0.6671], ["H", "2i", 0.4455, 0.9595, 0.6652], ["H", "2i", 0.5616, 0.1592, 0.5209]], "relaxed_in": "r²SCAN+rVV10", "starting_structure": "a measured one from the Crystallography Open Database"}, "ground_state": {"method": "r²SCAN+rVV10", "program": "dft", "energy_above_hull_meV_per_atom": 159, "band_gap_eV": 2.06, "magnetic_order": "none"}, "notes_on_the_results": {"notes": ["The gap with spin–orbit coupling is HSE06's, less the 0.02 eV that the coupling takes from the gap in r²SCAN on this structure.", "The remaining notes are on the crystal's structure and ground state.", "Its volume ends 6% smaller than in the measured structure from which it began. The calculation leaves out thermal and zero-point expansion."]}, "run_times": {"this_property": ["HSE06 single point with band energies (71 atoms, 18 k-points, bands at 7 k-points): 32 s on 32 vCPUs (AMD EPYC).", "r²SCAN single point, 2 runs (71 atoms): 9 s (16 k-points) and 24 s (72 k-points) on 16 vCPUs (AMD EPYC).", "r²SCAN single point with band energies, 3 runs (71 atoms, 16 k-points): from 11 s (bands at 15 k-points) to 30 s (bands at 81 k-points) on 16 vCPUs (AMD EPYC), summing to 64 s.", "r²SCAN+SOC single point with band energies (71 atoms, 16 k-points, with a search for the band edges over many further k-points): 26 s on 16 vCPUs (AMD EPYC).", "Together these used 50 vCPU-minutes.", "Of these, the runs added for a study of the band edges with spin–orbit coupling (methods run: r²SCAN, r²SCAN+SOC) used 33 vCPU-minutes.", "A calculation may also rest on runs that weren't added for it."]}}